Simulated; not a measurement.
{"molecule": "NH2Br", "what": "The cross section and rate for the ionisation of bromoamine by electrons, with its polarisability, in the gas", "formula": "H2BrN", "about": "Each species is calculated as one molecule in vacuum, in its lowest form found. Molecules are chosen to fill series, and some have never been made.", "series": ["The ions of MH2Br, in the gas", "The ions of NBrX2, in the gas", "The ions of NH2X, in the gas", "The ions of NHₙBr, in the gas", "The ions of NH₃₋ₙBrₙ, in the gas"], "method": {"structure": "The lowest form found of the neutral, a singlet, from starts that the learned potential OrbMol-v2 proposed. It was relaxed in ωB97X-D3(BJ), in PySCF.", "cross_section": "The binary-encounter-Bethe (BEB) model of Kim and Rudd (Phys. Rev. A 50, 3954), a formula with no fitted constant, on the binding and kinetic energies of Hartree–Fock orbitals from PySCF 2.15.1. Those are in def2-TZVP. The level with the largest share (93%) of the orbital that ωB97X-D3(BJ)'s ion lacks is moved to ωB97M-V's vertical ionisation energy, as is any that lies above that, and the others keep Hartree–Fock's energies, which are often too deep. The rates depend strongly on those levels, so they're rougher than the peak. It's the total over all the ions that a collision gives, but leaves out excitation followed by autoionisation. Orbitals of like energies are listed together. Atoms beyond Ne have that basis uncontracted, and SBKJC core potentials, after Huo and Kim (Chem. Phys. Lett. 319, 576). Ionisation from those cores is left out.", "on_G₀W₀'s_levels": "The same sum, on ωB97X-D3(BJ)'s orbitals in that basis, with their binding energies from PySCF's G₀W₀ (density-fitted, by analytic continuation), and with no level moved. Each estimates a band of the photoelectron spectrum, without spin–orbit coupling, though beyond about 20 eV a real band often breaks up into satellites. Levels that DFT puts deeper than 40 eV only keep DFT's energies, and are marked so. A level's make-up is Löwdin's, in the free atoms' orbitals.", "dipole_and_polarisability": "ωB97M-V without its VV10 term, in PySCF, with all electrons in x2c-TZVPPall and diffuse functions. The polarisability is the electronic part alone, from the dipole in small static fields."}, "checks_against_measurements": ["On 13 measured peak cross sections of main-group molecules (etchants, CO2 and halides of Si, Ga, Ge and Sn), BEB on Hartree–Fock's levels is off by a mean of 1.54 Å² (20.6%), and it misses the limits that were set beforehand (20% in values, 50% in their differences, and 85% of those with the right sign). Its mean signed error is -9.8%, and its largest is 3.71 Å². Its differences between related molecules are 38% off, and 10 of the 11 that are clearly not zero have the right sign. On those 13, BEB on G₀W₀'s levels is off by 22.7%, and misses the limits too. On 7 more (alcohols, oxides of nitrogen and C2H2), which are too few to judge, the two are off by 12.5% and 20.6%, or 16.1% and 19.5% with a rough value for SiMe4.", "The rates, and the cross sections away from the peak, aren't checked.", "On 240 measured photoelectron bands up to 20 eV, of 50 small closed-shell molecules with no metal (matched in order), G₀W₀ is off by a mean of 0.24 eV (1.6%) and at most 1.0 eV, which passes the limit of 3% that was set beforehand. On 58 measured first bands of closed shells, many with heavy atoms, G₀W₀ is off by a mean of 0.15 eV (1.3%) and at most 0.5 eV, which passes the limit of 3% that was set beforehand. Radicals' aren't checked.", "On 16 measured polarisabilities (of hydrides, halides, three metallocenes and OsO4), ωB97M-V is off by a mean of 0.31 Å³ (3.6%), which passes the limit of 6% that was set beforehand, as do its trends. Its mean signed error is -2.2%, and its largest is 0.93 Å³. Its differences between related molecules are 11% off, and 23 of the 23 that are clearly not zero have the right sign."], "vertical_ionisation_energy_eV": {"ωB97M-V": 9.99, "PBE0-D3(BJ)": 9.89, "r²SCAN-D4": 9.8, "B2GP-PLYP-D3(BJ)": 9.95, "CCSD(T)": 10.01}, "Hartree–Fock_orbitals_[binding_eV,kinetic_eV,electrons]": [[10.5, 28.3, 2, "moved to the ionisation energy"], [11.3, 20.1, 2], [13.7, 31.9, 2], [15.7, 33.2, 2], [18.7, 35.2, 2], [26.7, 23.9, 2], [32.8, 40.6, 2], [424.9, 602.1, 2]], "BEB_cross_section_Å²": {"10 eV": 0.00168, "12 eV": 0.377, "15 eV": 1.24, "20 eV": 2.74, "30 eV": 4.75, "50 eV": 6.31, "70 eV": 6.57, "100 eV": 6.3, "200 eV": 4.89, "500 eV": 2.82, "1000 eV": 1.69}, "its_peak": {"eV": 69, "Å²": 6.57}, "BEB_rate_coefficient_for_Maxwellian_electrons_m³_per_s": {"kT = 2 eV": {"value": 2e-16, "with_the_methods'_highest_and_lowest_ionisation_energies": [2e-16, 2.2e-16]}, "kT = 3 eV": {"value": 1.6e-15, "with_the_methods'_highest_and_lowest_ionisation_energies": [1.6e-15, 1.7e-15]}, "kT = 5 eV": {"value": 9.9e-15, "with_the_methods'_highest_and_lowest_ionisation_energies": [9.9e-15, 1e-14]}, "kT = 10 eV": {"value": 4.9e-14, "with_the_methods'_highest_and_lowest_ionisation_energies": [4.9e-14, 5e-14]}}, "on_G₀W₀'s_levels": {"G₀W₀_levels_[binding_eV,kinetic_eV,electrons,make-up]": [[10.0, 32.2, 2, "61% Br 4p, 34% N 2p"], [11.0, 20.5, 2, "96% Br 4p"], [12.8, 30.9, 2, "49% N 2p, 44% Br 4p"], [15.0, 32.3, 2, "47% N 2p, 38% Br 4p"], [17.6, 35.5, 2, "63% N 2p, 30% H 1s"], [23.8, 27.0, 2, "65% Br 4s"], [28.6, 38.6, 2, "48% N 2s, 24% Br 4s"], [393.4, 601.5, 2, "100% N 1s", "DFT's"]], "BEB_cross_section_Å²": {"12 eV": 0.395, "15 eV": 1.33, "20 eV": 2.95, "30 eV": 5.09, "50 eV": 6.75, "70 eV": 7.01, "100 eV": 6.7, "200 eV": 5.19, "500 eV": 2.98, "1000 eV": 1.79}, "its_peak": {"eV": 68, "Å²": 7.01}, "BEB_rate_coefficient_for_Maxwellian_electrons_m³_per_s": {"kT = 2 eV": 2.1e-16, "kT = 3 eV": 1.7e-15, "kT = 5 eV": 1.1e-14, "kT = 10 eV": 5.2e-14}, "agreement": "Its first level, at 10.00 eV, is within 1% of ωB97M-V's vertical ionisation energy without its spin–orbit shift. Its peak is 7% above that on Hartree–Fock's levels, and its rate at kT = 3 eV is 7% above theirs."}, "in_ωB97M-V": {"dipole_moment_D": 1.73, "mean_polarisability_Å³": 5.05}, "atoms_in_ωB97X-D3(BJ)_Å": "N 0.000 0.000 0.000; H -0.534 -0.865 0.003; H -0.682 0.753 -0.004; Br 0.771 0.073 1.713", "run_times": ["ωB97X-D3(BJ) relaxations of a neutral species, with its vibrations, and its single points in four functionals and with spin–orbit coupling, and its ions at that structure, its Hartree–Fock orbitals and its dipole in small fields, in PySCF (4 atoms): 76 s on 4 vCPUs (AMD EPYC).", "ωB97X-D3(BJ) single points of a neutral and its cation, with the neutral's Hartree–Fock orbitals and G0W0 levels, in PySCF (4 atoms): 13 s on 4 vCPUs (AMD EPYC)."]}